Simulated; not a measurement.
{"formula": "FeAs4", "space_group": "C222_1", "property": "point defect", "of": {"defect": "As vacancy", "site": ["As", "8c", 0.2189, 0.4772, 0.7022]}, "method": {"name": "HSE06 supercell at one k-point, with the atoms held where r²SCAN left them after a search in PBEsol, and corrected for its size", "program": "VASP 6.6.1, with our DFT code for the band gap and the permittivities, and pydefect 0.10.1 for the correction"}, "notes": ["This method has missed carriers that trap themselves on low-spin Co in its oxides, so it may miss one on Fe here, and a level near a band edge may in truth be deeper.", "HSE06 may make the gap of a non-magnetic compound of Fe far too wide, as it does pyrite's by over 1 eV, so levels may lie nearer one edge or both than is given.", "The remaining notes are on the crystal's structure and ground state.", "r²SCAN puts the magnetic metals Cr, Fe and Co too low in energy beside many of their compounds, so one that has been made can seem unstable, most of all where that element is among its competing phases."], "caution": "Some of these results are doubtful; see the notes after them.", "structure": {"cell": {"a": 5.389, "b": 10.97, "c": 5.931}, "sites": [["Fe", "4b", 0, 0.1787, 0.25], ["As", "8c", 0.1815, 0.1881, 0.6242], ["As", "8c", 0.2189, 0.4772, 0.7022]], "relaxed_in": "r²SCAN", "starting_structure": "a calculated one from the Alexandria database"}, "values": {"host_band_gap_eV": 1.5}, "ground_state": {"method": "r²SCAN", "program": "our DFT code", "energy_above_hull_meV_per_atom": 30, "magnetic_order": "none"}, "notes_on_the_results": {"notes": ["Charges from +3 to −3 were calculated, in a supercell of 60 atoms whose images lie 11.0 Å apart. There, at one mean-value k-point, away from Γ, VASP relaxed 21 defect structures with PBEsol, and then, with r²SCAN, the best at each charge that the defect held. A relaxation stops, often at its first step in the second functional, once it is predicted to gain under 4 meV more in the first or 8 meV in the second, and that gain is counted. One that runs out of steps may have up to 50 meV left. The size correction (after Kumagai and Oba) uses a static permittivity of 28 to 33 by axis. Of two sites it is on the one that is lowest at a charge of +1, by 0.94 eV in PBEsol. Its other charges were started only there, and on another site its levels may differ.", "VASP then ran HSE06 on four of the defect's structures and on the perfect cell, with the atoms held. Those are the states that were stable in r²SCAN or might become so, and the hybrid hasn't tested any other charge. The valence-band top is the perfect cell's highest level, moved by r²SCAN's step from its k-point to the true top, and the gap of 1.5 eV is HSE06's by our DFT code.", "At a charge of −1 it was run only without spin, between two states that have spin. So a lower state there may have been missed, and the level that skips it isn't settled.", "A charge of +1 isn't counted, since its last carriers are probably the band's own, which only so small a cell holds near the defect.", "A carrier is widely spread in the hybrid. In so small a cell its exchange with itself and the size correction then make its level too deep, so that isn't settled.", "As the Fermi level rises through the gap, the defect's charge seems to go from +1 to 0, then −2. (+1/0) isn't settled, and came out 0.04 eV above the valence-band top and 1.46 eV below the conduction-band bottom. (0/−2) isn't settled, and came out 1.04 eV above the valence-band top and 0.45 eV below the conduction-band bottom. It takes more than one electron at once (negative U), and there the charge −1 lies 0.17 eV higher.", "Counting from the valence-band top, the study from r²SCAN's energies, in the same gap, has (0/−1) at 0.25 eV; (−1/−2) at 1.07 eV.", "At a charge of +1, its nearest Fe (at first 2.30 Å away) moves about 0.05 Å outwards, and its 3 nearest As (at first 2.43 to 2.59 Å away) move by up to 0.3 Å outwards and 0.2 Å inwards. At a charge of 0, with one unpaired electron and 66% of the atoms' spin on two Fe, its nearest Fe (at first 2.30 Å away) moves by under 0.05 Å on average, and its 3 nearest As (at first 2.43 to 2.59 Å away) move by up to 0.3 Å outwards and 0.2 Å inwards. At a charge of −2, with one unpaired electron and 57% of the atoms' spin on one Fe, its nearest Fe (at first 2.30 Å away) moves about 0.05 Å outwards, and its 3 nearest As (at first 2.43 to 2.59 Å away) move by up to 0.3 Å outwards and 0.3 Å inwards.", "At a charge of −2, HSE06 leaves a force of 1.2 eV/Å, net of any in the perfect cell, on an atom, so that state might gain up to some tenths of an eV by relaxing. At a charge of +1 a carrier has a wide orbital, which in so small a cell gains up to 0.12 eV too much by exchange with itself, so it may be bound that much less.", "The remaining notes are on the crystal's structure and ground state.", "Another structure of this formula, one built by analogy with a form of FeP₄, in space group C2/c, lies 13 meV per atom below the crystal.", "At its size, the gap in r²SCAN is typically 20 to 40% too narrow, by our tests, and can be under half the real one."], "on_the_method": {"known_error": "This sort of defect wasn't checked systematically, but donors' levels deeper than 0.1 eV were 0.3 eV from measured ones on average, and anion vacancies' 0.5 eV."}}, "run_times": {"this_property": ["Our DFT code, r²SCAN single point (10 atoms, 72 k-points): 19 s on 4 vCPUs (Intel Xeon).", "Our DFT code, HSE06 single point with band energies (10 atoms, 90 k-points, bands at 10 k-points): 3.8 min on 16 vCPUs (Intel Xeon).", "Our DFT code, r²SCAN single point with band energies (10 atoms, 135 k-points, bands at 4 k-points): 19 s on 4 vCPUs (Intel Xeon).", "Our DFT code, r²SCAN DFPT Γ-point phonons, permittivity and Born charges with their ground state (10 atoms, 240 k-points, further k-points of its own for the field's response): 72 s on 16 vCPUs (Intel Xeon).", "pydefect, finite-size charge corrections, 26 runs: 1 to 4 s each on 4 vCPUs, summing to 65 s.", "Its runs, timed or not, include those on the perfect crystal, and the semilocal search for the defect's structures."]}}